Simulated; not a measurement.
{"formula": "Ba2Sr3Ga2", "space_group": "C2/m", "property": "magnetic ground state among collinear orders", "method": {"name": "r²SCAN", "program": "dft", "known_error": "On metals with no moment on V to Ni or in an f shell in our tests, it told rightly whether a magnet has a net moment or is an antiferromagnet in 4 of 7, gave moments to 7 of 18 that have no magnetic order, and made weak magnets' moments several times too large. Its competing phases and elements may have used any of our builds. Put on one zero, their energies agreed within 0.13 meV per atom in nine of ten, but about one magnetic run in fifty ended in another state."}, "notes": ["The moments are spins alone, and a site's is that within a sphere whose radius is about 0.4 of its atom's shortest bond."], "caution": "Some of these results are doubtful; see the notes after them.", "values": {"magnetic_order": "ferromagnetic", "kind_of_order_is_decided_in_this_method": false, "net_moment_μB_per_formula_unit": 0.32, "magnetisation_T": 0.012, "site_moments_μB": {"Ga": 0.11}, "spin_polarisation_at_fermi_level_percent": -63, "list_of_orders": [{"order": "parallel spins", "energy_meV_per_magnetic_atom": 0}, {"order": "spins opposed in all of the Ga–Ga pairs at 4.29 Å and all at 5.27 Å", "energy_meV_per_magnetic_atom": 5.0}, {"order": "spins opposed in all of the Ga–Ga pairs at 4.29 Å and none at 5.27 Å", "energy_meV_per_magnetic_atom": 18.6}, {"order": "no moments", "energy_meV_per_magnetic_atom": 31}]}, "structure": {"cell": {"a": 14.972, "b": 4.295, "c": 10.389, "beta": 115.14}, "sites": [["Ba", "4i", 0.3359, 0, 0.1921], ["Sr", "2a", 0, 0, 0], ["Sr", "4i", 0.1248, 0, 0.4285], ["Ga", "4i", 0.3273, 0, 0.7772]], "relaxed_in": "r²SCAN", "starting_structure": "a calculated one from the Alexandria database"}, "ground_state": {"method": "r²SCAN", "program": "dft", "energy_above_hull_meV_per_atom": 55}, "notes_on_the_results": {"notes": ["By their coarse meshes of k-points, the list's energies can be several meV off.", "The polarisation is averaged over about 0.1 eV, and is negative since it favours the minority spin.", "The magnetic order is undecided, since a rougher run with opposed spins, which are slight within the atomic spheres, ended near or below parallel spins and wasn't followed up. The values are for the lowest of the other states. DFT often gives a metal weak moments that the real one lacks, so this one's may not be real.", "No state is clearly lower than this one, of those found from 12 collinear starts. The list's distances and energies, per Ga, are from rougher runs with fewer k-points, on the structure relaxed from parallel spins. With the two compared states relaxed and with the full k-points, the best other state lies 8.0 meV per Ga higher. One rougher run, whose opposed spins are slight within the atomic spheres, ended 1.4 meV per Ga above parallel spins, and isn't counted among the other states. So parallel spins may lead by less or not at all."]}}